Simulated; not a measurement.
{"material": "amorphous SiO₂/largely crystalline HfO₂ with an oxide layer of 75% Ti and 25% Bi", "family": "dipole layers between amorphous silica and largely crystalline hafnia", "design": {"dopant": "Ti", "codopant": "Bi", "share": 25}, "added_cations_1e14_per_cm2": {"Bi": 1.81, "Ti": 5.44}, "method": "Learned potentials made this structure. NEP89 quenched the two films, and PET-MAD relaxed them, and then, with every mass set to 25 u, melted the middle of the stack at 5000 K, held it at 3200 K for 4.5 ps, cooled it to 1400 K in 9 ps and then to 100 K, and relaxed it. r²SCAN at 500 eV (PAW, Γ point, dipole correction) then relaxed it for up to 12 steps, towards 0.12 eV/Å. Atoms tagged 0 stayed where the potentials put them, and those tagged 2 moved as one body. The undoped stacks' and crystalline oxides' values were calculated beforehand in the DFT code, with the same PAW files. A threshold shift is the vacuum step of a blank, which is the same stack with a layer of HfO₂, less this stack's.", "check_against_measurements": "This method missed its check: for six elements, differences between mean shifts were 0.32 V off, where 0.25 was allowed and predicting no change gives 0.44. That supports a large change's direction, and not its size. The other quantities are unchecked. No measured shift was compared for Bi. Measured with Ti alone, in other stacks: about +0.25 V for 1 nm of its oxide (Maeng et al., Applied Physics Letters 96, 082905, 2010).", "limits": "There is no silicon channel, gate metal or fixed charge, and the layer was put at the interface by hand. The potentials have no explicit long-range electrostatics. PET-MAD's energies favour large dipoles more than r²SCAN's do, so it probably exaggerates differences between layers. The slab's free faces can set its gap. The melt's height is fixed by an assumed volume for each oxide, which the added thickness mostly repeats.", "note": "This is one small glass. Its step scatters from glass to glass by 0.6 to 1.2 V, depending on the layer, so only the mean of many is a prediction. A state's shares are as the DFT code divides it among the atoms, and another division would give other shares.", "zero_of_the_shifts": "The blank only adds HfO₂ to HfO₂, which should shift nothing, yet its vacuum step lies 0.26 ± 0.05 V from that of the stack with no layer, for an unknown cause. So the zero of these shifts is unsure by about that much, and those from the blank were mostly more negative than the measured ones.", "threshold_shift_of_all_cells_V": {"mean": -0.28, "standard_error": 0.057, "cells": 126, "mean_from_the_stack_with_no_layer": -0.018}, "r2SCAN": {"vacuum_step_hafnia_less_silica_eV": -2.116, "slab_gap_eV": 3.461, "highest_filled_state_shares": {"O": 0.93, "Si": 0.02, "Hf": 0.0, "Bi": 0.03, "Ti": 0.01}, "lowest_empty_state_shares": {"O": 0.19, "Si": 0.0, "Hf": 0.04, "Bi": 0.0, "Ti": 0.76}, "threshold_shift_V": 0.946, "largest_force_left_eV_per_angstrom": 0.118, "dopants": {"Bi": {"effective_coordination_number": 3.8, "oxygen_bond_angstrom": 2.185, "share_of_its_oxygens_on_Si": 0.5, "share_of_its_oxygens_on_Hf": 0.25}, "Ti": {"effective_coordination_number": 4.29, "oxygen_bond_angstrom": 1.87, "share_of_its_oxygens_on_Si": 0.26, "share_of_its_oxygens_on_Hf": 0.52}}, "Si_O_Si_bridges": 44, "oxygens_on_one_Si": 8, "O_O_bonds": 0}, "structure_from_the_learned_potentials": {"cell_angstrom": [10.5, 10.5, 29.0], "elements": "O O O O O Si Si O O O O O O O Si O O Si O O O Si Si Si Si O O Si O O O Si O Si O O O O O O O Si O O O Si O Si O O Si Si O O Si O Si O O Si Si O O O Si O Si O O Si O Si Hf Hf Hf Hf Hf O O O O Hf O O Hf O Hf Hf Hf O O O O Hf O Hf O O O O O O O O O O O O O O O Hf Hf O Hf O Hf O O O Hf O Hf O O O O Hf O Hf O Hf Hf Hf O O O O O O O O O Hf O O O O O Bi O O Ti Ti Ti O Ti Ti O Bi Ti O O O O O O", "tags": "11101111001111100001111010001011000001101101100001000001001011000110000121212121212221212211122211122221221121121221221211112211111121221221221111111111111111111111111", "positions_angstrom": [[3.739, 9.178, 12.84], [2.392, 8.612, 10.702], [2.036, 4.98, 10.092], [6.349, 4.383, 5.746], [6.879, 8.97, 9.269], [3.421, 7.983, 11.77], [2.87, 5.091, 11.472], [4.867, 7.629, 11.119], [3.03, 7.819, 6.098], [0.044, 4.913, 8.476], [10.391, 0.416, 9.86], [7.193, 2.17, 12.839], [9.038, 9.892, 16.212], [6.673, 5.908, 11.849], [2.699, 1.589, 10.36], [4.617, 9.996, 6.266], [5.6, 1.878, 5.752], [1.66, 4.864, 8.532], [2.139, 3.711, 7.5], [6.47, 8.076, 17.818], [7.591, 8.759, 11.93], [6.709, 1.46, 11.452], [2.501, 9.304, 9.267], [7.954, 4.515, 6.01], [5.576, 6.189, 10.706], [3.749, 8.804, 8.447], [10.024, 2.492, 7.432], [2.183, 3.877, 5.879], [6.395, 2.52, 10.236], [4.959, 3.397, 7.825], [2.293, 3.977, 12.517], [7.439, 2.542, 14.415], [3.728, 3.622, 5.449], [8.817, 10.15, 6.146], [9.662, 0.844, 5.414], [1.021, 2.878, 5.284], [1.15, 9.013, 8.444], [4.421, 5.054, 10.9], [6.275, 6.42, 9.249], [2.187, 6.271, 7.937], [10.347, 7.07, 15.587], [4.029, 0.302, 12.708], [5.723, 0.973, 8.224], [9.298, 8.689, 9.959], [2.695, 0.374, 9.33], [6.803, 7.678, 8.297], [1.872, 5.429, 5.471], [10.202, 9.527, 8.928], [5.679, 7.827, 7.128], [10.331, 2.155, 12.122], [5.149, 3.364, 6.197], [10.038, 2.383, 5.804], [9.385, 9.998, 7.647], [8.171, 4.303, 7.625], [5.798, 0.552, 6.642], [3.953, 2.449, 9.914], [9.48, 3.697, 8.373], [8.848, 3.365, 5.264], [7.816, 0.465, 10.777], [4.233, 8.568, 6.933], [7.885, 9.353, 10.498], [9.308, 2.954, 9.807], [7.244, 10.468, 6.263], [8.555, 5.945, 5.493], [9.135, 7.288, 6.213], [2.769, 6.567, 12.237], [5.298, 2.344, 9.033], [8.223, 7.359, 7.572], [0.26, 7.228, 6.39], [1.817, 6.752, 6.426], [8.934, 8.699, 5.411], [10.371, 1.914, 10.5], [1.028, 1.261, 23.3], [5.29, 4.718, 19.618], [3.623, 3.012, 22.215], [10.459, 8.35, 19.658], [8.871, 6.511, 22.192], [3.906, 3.02, 19.914], [2.506, 4.76, 21.92], [6.188, 10.009, 16.2], [7.751, 4.762, 21.907], [2.726, 3.164, 18.229], [4.993, 3.016, 23.689], [7.436, 10.006, 23.725], [6.288, 1.26, 23.311], [9.247, 10.072, 19.972], [3.624, 6.513, 22.212], [7.977, 3.003, 18.47], [8.869, 10.011, 22.191], [2.18, 3.009, 23.736], [6.446, 2.997, 19.854], [3.901, 8.172, 18.086], [4.136, 0.954, 14.161], [6.288, 4.761, 23.309], [10.238, 3.011, 23.667], [1.032, 4.759, 23.302], [10.396, 4.435, 14.102], [6.494, 9.874, 19.604], [1.502, 4.826, 18.021], [5.033, 1.268, 21.73], [5.033, 8.262, 21.728], [7.437, 6.512, 23.723], [2.178, 6.512, 23.729], [3.954, 9.971, 20.067], [7.752, 8.261, 21.904], [10.28, 1.265, 21.71], [7.005, 1.28, 18.089], [9.153, 2.942, 20.071], [10.281, 8.265, 21.712], [4.012, 4.975, 18.059], [1.171, 3.072, 19.818], [6.289, 8.259, 23.307], [7.896, 6.42, 18.299], [7.436, 3.012, 23.725], [1.032, 8.262, 23.3], [3.872, 6.521, 20.108], [3.621, 10.014, 22.212], [4.992, 10.014, 23.684], [4.999, 7.106, 15.517], [2.177, 10.012, 23.733], [2.578, 10.073, 17.944], [9.121, 6.545, 20.029], [5.416, 1.122, 19.604], [9.136, 8.163, 18.023], [10.239, 6.512, 23.666], [4.992, 6.513, 23.688], [0.952, 10.12, 16.419], [5.265, 8.263, 19.659], [0.822, 1.983, 14.901], [2.593, 6.499, 18.508], [1.166, 6.545, 19.918], [0.083, 4.776, 19.612], [8.869, 3.012, 22.192], [0.176, 1.264, 19.568], [2.505, 1.264, 21.917], [10.28, 4.76, 21.714], [9.637, 1.728, 17.759], [2.507, 8.265, 21.919], [5.031, 4.766, 21.729], [6.649, 4.6, 17.928], [10.236, 10.017, 23.666], [7.752, 1.261, 21.914], [6.421, 6.453, 19.742], [7.56, 9.874, 17.665], [1.37, 2.452, 10.129], [8.747, 6.631, 13.485], [5.388, 0.564, 11.833], [1.231, 9.957, 19.6], [3.586, 2.686, 16.387], [5.949, 5.018, 15.855], [8.689, 1.746, 15.069], [2.811, 1.022, 11.884], [4.978, 8.595, 16.457], [10.392, 8.551, 16.544], [10.152, 1.093, 16.005], [7.779, 6.206, 16.175], [9.215, 5.687, 14.835], [4.596, 1.279, 15.905], [1.29, 8.072, 17.869], [6.84, 7.436, 13.233], [0.824, 3.093, 13.393], [1.727, 1.401, 18.106], [3.618, 9.818, 16.155], [6.12, 2.318, 15.38], [9.165, 4.748, 18.153], [7.69, 4.165, 14.645], [4.3, 0.906, 17.972]]}, "structure_after_r2SCAN": {"cell_angstrom": [10.5, 10.5, 29.0], "elements": "O O O O O Si Si O O O O O O O Si O O Si O O O Si Si Si Si O O Si O O O Si O Si O O O O O O O Si O O O Si O Si O O Si Si O O Si O Si O O Si Si O O O Si O Si O O Si O Si Hf Hf Hf Hf Hf O O O O Hf O O Hf O Hf Hf Hf O O O O Hf O Hf O O O O O O O O O O O O O O O Hf Hf O Hf O Hf O O O Hf O Hf O O O O Hf O Hf O Hf Hf Hf O O O O O O O O O Hf O O O O O Bi O O Ti Ti Ti O Ti Ti O Bi Ti O O O O O O", "tags": "11101111001111100001111010001011000001101101100001000001001011000110000121212121212221212211122211122221221121121221221211112211111121221221221111111111111111111111111", "positions_angstrom": [[3.777, 9.146, 12.716], [2.354, 8.503, 10.677], [2.119, 4.945, 10.072], [6.349, 4.383, 5.746], [6.862, 8.998, 9.206], [3.454, 7.91, 11.696], [3.027, 5.027, 11.404], [4.858, 7.612, 10.971], [3.03, 7.819, 6.098], [0.044, 4.913, 8.476], [10.436, 0.391, 9.842], [7.329, 1.931, 12.667], [9.484, 9.501, 15.772], [6.672, 5.964, 11.968], [2.734, 1.587, 10.349], [4.617, 9.996, 6.266], [5.6, 1.878, 5.752], [1.66, 4.864, 8.532], [2.139, 3.711, 7.5], [6.903, 7.688, 17.393], [7.518, 8.806, 11.853], [6.76, 1.381, 11.257], [2.495, 9.26, 9.275], [7.954, 4.515, 6.01], [5.666, 6.214, 10.728], [3.749, 8.804, 8.447], [10.024, 2.492, 7.432], [2.183, 3.877, 5.879], [6.448, 2.55, 10.164], [4.959, 3.397, 7.825], [2.584, 3.82, 12.401], [7.861, 2.222, 14.16], [3.728, 3.622, 5.449], [8.817, 10.15, 6.146], [9.662, 0.844, 5.414], [1.021, 2.878, 5.284], [1.15, 9.013, 8.444], [4.567, 5.016, 10.843], [6.409, 6.418, 9.292], [2.187, 6.271, 7.937], [10.772, 6.745, 15.159], [4.148, 0.225, 12.526], [5.723, 0.973, 8.224], [9.307, 8.656, 9.939], [2.729, 0.322, 9.401], [6.803, 7.678, 8.297], [1.872, 5.429, 5.471], [10.202, 9.527, 8.928], [5.679, 7.827, 7.128], [10.426, 2.025, 12.076], [5.149, 3.364, 6.197], [10.038, 2.383, 5.804], [9.385, 9.998, 7.647], [8.171, 4.303, 7.625], [5.798, 0.552, 6.642], [3.978, 2.45, 9.907], [9.48, 3.697, 8.373], [8.848, 3.365, 5.264], [7.888, 0.449, 10.573], [4.233, 8.568, 6.933], [7.89, 9.334, 10.411], [9.338, 2.946, 9.811], [7.244, 10.468, 6.263], [8.555, 5.945, 5.493], [9.135, 7.288, 6.213], [2.874, 6.476, 12.212], [5.309, 2.35, 9.01], [8.223, 7.359, 7.572], [0.26, 7.228, 6.39], [1.817, 6.752, 6.426], [8.934, 8.699, 5.411], [10.407, 1.886, 10.445], [1.574, 0.864, 22.892], [5.791, 4.329, 19.204], [4.169, 2.614, 21.807], [10.95, 7.959, 19.245], [9.417, 6.114, 21.784], [4.42, 2.63, 19.516], [3.052, 4.362, 21.511], [6.637, 9.651, 15.79], [8.298, 4.365, 21.499], [3.179, 2.82, 17.89], [5.54, 2.618, 23.28], [7.982, 9.608, 23.317], [6.834, 0.862, 22.903], [9.779, 9.686, 19.587], [4.17, 6.116, 21.804], [8.458, 2.609, 18.051], [9.415, 9.614, 21.783], [2.726, 2.611, 23.328], [6.955, 2.616, 19.434], [4.339, 7.817, 17.685], [4.547, 0.844, 13.937], [6.834, 4.364, 22.9], [10.784, 2.613, 23.259], [1.578, 4.361, 22.894], [10.855, 4.068, 14.046], [7.023, 9.451, 19.194], [1.957, 4.467, 17.627], [5.579, 0.87, 21.322], [5.58, 7.864, 21.32], [7.983, 6.114, 23.315], [2.725, 6.114, 23.321], [4.512, 9.574, 19.705], [8.298, 7.863, 21.496], [10.826, 0.867, 21.302], [7.511, 0.862, 17.717], [9.653, 2.552, 19.648], [10.827, 7.868, 21.304], [4.481, 4.615, 17.674], [1.66, 2.7, 19.433], [6.836, 7.861, 22.899], [8.369, 6.038, 17.872], [7.982, 2.615, 23.317], [1.578, 7.865, 22.891], [4.386, 6.141, 19.7], [4.167, 9.617, 21.803], [5.538, 9.617, 23.275], [5.446, 6.799, 15.048], [2.724, 9.614, 23.324], [3.014, 9.679, 17.488], [9.636, 6.151, 19.601], [5.942, 0.701, 19.21], [9.58, 7.809, 17.622], [10.785, 6.115, 23.258], [5.538, 6.115, 23.28], [1.4, 9.754, 16.052], [5.747, 7.876, 19.245], [1.324, 1.59, 14.616], [3.067, 6.13, 18.12], [1.674, 6.164, 19.538], [0.555, 4.401, 19.193], [9.416, 2.615, 21.784], [0.687, 0.87, 19.169], [3.051, 0.866, 21.509], [10.827, 4.362, 21.306], [10.136, 1.333, 17.364], [3.054, 7.868, 21.51], [5.577, 4.368, 21.321], [7.116, 4.217, 17.491], [10.782, 9.62, 23.257], [8.298, 0.863, 21.506], [6.93, 6.057, 19.325], [8.017, 9.462, 17.241], [1.403, 2.44, 10.093], [9.201, 6.217, 13.032], [5.408, 0.49, 11.524], [1.746, 9.546, 19.188], [4.109, 2.356, 16.134], [6.346, 4.621, 15.449], [9.134, 1.389, 14.692], [2.858, 1.055, 11.908], [5.404, 8.246, 16.049], [10.837, 8.182, 16.141], [10.6, 0.708, 15.62], [8.197, 5.902, 15.769], [9.62, 5.356, 14.462], [5.104, 0.952, 15.647], [1.731, 7.662, 17.446], [7.415, 7.368, 13.269], [1.204, 2.778, 13.181], [2.246, 1.022, 17.742], [4.055, 9.455, 15.718], [6.64, 2.041, 15.255], [9.631, 4.363, 17.73], [8.134, 3.834, 14.342], [4.814, 0.42, 17.592]]}, "run_times": ["melt and quench of 2 cells with the learned potential PET-MAD, 64 runs (167 atoms): 2,158 to 6,281 s each on 4 vCPUs (AMD EPYC, Intel Xeon).", "r²SCAN relaxation, 128 runs (167 atoms): 103 to 1,185 s each on 16 vCPUs (AMD EPYC, Intel Xeon).", "HSE06 single point, 4 runs (167 atoms): 488 to 725 s each on 16 vCPUs (AMD EPYC, Intel Xeon)."]}